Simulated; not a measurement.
{"formula": "LiInMo3O8", "space_group": "P3m1", "property": "Bader charges", "method": {"name": "r²SCAN+U (U = 2.7 eV on Mo), with Bader's analysis of the density", "program": "our DFT code", "known_error": "In our tests on over 100 crystals, our DFT code's and VASP's mean charges of an element differed by 0.01 e in the median, and by about 0.3 e at most, in perchlorates, where our DFT code's match a calculation with all the electrons."}, "notes": ["Sites are numbered by element in the order of the structure's list, and are given only where an element's atoms differ by 0.05 e or more.", "A Bader charge is not an oxidation state: in a salt it's usually smaller, and in an alloy it also counts how the atoms share the space.", "Our own script averages the atoms' charges, and gives any maximum of the density on a bond between two like atoms of a non-metal or metalloid to those atoms.", "The remaining notes are on the crystal's structure and ground state.", "In r²SCAN+U, our DFT code puts Mo₂O₃, of which our lists have no measured sample, 0.2 eV per Mo below a mixture of Mo and MoO₂, with the metal at its fitted energy. VASP, whose U acts on other orbitals, puts it 0.1 eV above. So the energy of a reaction in which trivalent Mo changes its valence is unsure by a few tenths of an eV per Mo, which can bear on the energy above the hull.", "A U works against bonds between atoms of Mo or W, and favours moments in their place. There are such bonds in this crystal, whose energy above the hull may therefore be much too high, unless the competing phases have them too.", "In our tests on oxides, the gap in r²SCAN with a U missed measured ones by 0.5 eV on average, and was about as often too wide as too narrow."], "values": {"mean_charges_e": {"Li": 0.89, "In": 2.05, "Mo": 2.17, "O": -1.18}, "charges_of_unlike_sites_e": {"O1": -1.27, "O2": -1.02, "O3": -1.27, "O4": -1.11}, "mean_basin_volumes_Å3": {"Li": 2.9, "In": 11.7, "Mo": 9.8, "O": 12.4}}, "structure": {"cell": {"a": 5.746, "c": 5.012}, "sites": [["Li", "1a", 0, 0, 0], ["In", "1b", "1/3", "2/3", 0.0326], ["Mo", "3d", 0.8131, 0.1869, 0.5546], ["O", "1a", 0, 0, 0.3607], ["O", "1c", "2/3", "1/3", 0.8363], ["O", "3d", 0.1585, 0.8415, 0.7795], ["O", "3d", 0.5004, 0.4996, 0.3175]], "relaxed_in": "r²SCAN+U (U = 2.7 eV on Mo)", "starting_structure": "a calculated one from the Materials Project"}, "ground_state": {"method": "r²SCAN+U", "program": "our DFT code", "energy_above_hull_meV_per_atom": 72, "magnetic_order": "none"}, "run_times": {"this_property": ["Our DFT code, r²SCAN+U single point with Bader charges (13 atoms, 384 k-points): 29 s on 4 vCPUs (AMD EPYC)."]}}